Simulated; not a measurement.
{"material": "amorphous As₂₆Se₄₆Te₂₈", "nominal_atomic_percent": {"As": 26.0, "Se": 46.0, "Te": 28.0}, "how_its_cells_were_made": "A learned potential (a NEP) cooled 6 melts of about 100 atoms (starting temperature 1200 K) at 0.7 K/ps, under 0.3 GPa, and another, PET-MAD, annealed them. VASP, in r²SCAN+rVV10 without spin, then relaxed each glass's atoms and volume at 0 K. The melts were cooled under a load, which was chosen to bring six trial glasses near their measured densities. So fast a quench leaves more disorder than a real glass has, and the composition may really crystallise or unmix.", "cell": "Number 5 of 6. One cell's values scatter about the glass's.", "atoms_in_the_cell": {"As": 26, "Se": 46, "Te": 28}, "structure": {"method": "A learned potential's quench, last relaxed in r²SCAN+rVV10 by our DFT code.", "cubic_cell_side_angstrom": 14.543, "positions_angstrom": {"As": [[4.57, 0.3, 6.54], [11.02, 11.15, 4.3], [6.93, 8.83, 14.27], [3.8, 13.31, 9.77], [8.19, 5.33, 10.91], [8.37, 8.8, 10.45], [14.36, 10.25, 11.01], [7.47, 2.24, 9.56], [11.89, 2.71, 11.17], [3.23, 2.4, 2.51], [14.51, 4.57, 6.24], [10.67, 0.44, 13.27], [0.44, 3.63, 12.65], [1.05, 9.63, 0.28], [1.61, 12.89, 1.74], [3.04, 11.25, 4.86], [10.51, 0.63, 8.53], [4.55, 7.12, 8.73], [10.17, 5.6, 13.95], [13.27, 7.87, 2.47], [4.39, 3.45, 7.97], [10.87, 1.94, 4.91], [1.26, 5.41, 2.99], [5.25, 12.19, 4.34], [1.3, 11.0, 7.99], [8.65, 11.84, 1.11]], "Se": [[10.73, 2.95, 9.04], [1.52, 3.64, 1.38], [2.23, 14.41, 11.29], [11.63, 13.62, 0.35], [11.77, 12.91, 5.7], [3.78, 14.26, 4.34], [12.1, 0.27, 11.26], [10.66, 7.94, 13.78], [2.79, 6.27, 7.28], [14.15, 12.65, 3.06], [6.61, 6.8, 1.1], [9.44, 1.04, 3.14], [9.65, 12.71, 11.71], [13.19, 5.81, 7.81], [10.37, 4.34, 4.94], [5.97, 5.16, 8.65], [5.08, 3.98, 2.23], [1.09, 11.95, 14.07], [6.88, 7.24, 11.6], [8.75, 12.23, 3.52], [8.25, 7.78, 8.28], [7.97, 2.03, 11.9], [10.49, 5.74, 11.53], [2.87, 3.1, 4.87], [6.45, 10.74, 1.27], [5.07, 1.85, 9.67], [0.0, 1.54, 13.61], [4.55, 8.86, 13.67], [4.87, 1.59, 14.23], [13.35, 9.91, 1.17], [14.06, 3.33, 10.38], [2.36, 4.56, 8.88], [2.79, 3.26, 12.04], [0.44, 9.01, 9.05], [2.9, 10.95, 2.46], [0.44, 6.77, 1.16], [13.78, 2.33, 6.92], [3.54, 8.9, 5.39], [2.92, 11.06, 9.77], [9.28, 1.0, 6.41], [12.39, 4.84, 14.49], [7.18, 4.1, 12.72], [2.61, 14.04, 7.81], [0.34, 8.4, 4.21], [8.31, 14.53, 9.45], [7.93, 13.98, 0.31]], "Te": [[13.41, 4.68, 3.86], [10.11, 8.81, 1.65], [6.7, 10.7, 9.91], [7.19, 12.02, 12.29], [11.64, 7.45, 6.56], [5.04, 4.77, 4.66], [4.9, 8.02, 3.28], [13.81, 0.63, 3.06], [9.51, 9.83, 6.03], [12.03, 2.26, 0.36], [0.75, 1.0, 5.39], [6.25, 12.81, 6.69], [3.48, 13.99, 13.44], [7.19, 9.84, 3.92], [8.45, 4.76, 6.59], [8.91, 6.53, 2.44], [0.74, 8.35, 12.56], [13.32, 9.56, 5.83], [6.83, 2.76, 5.66], [5.99, 8.62, 7.09], [11.38, 11.28, 12.93], [11.82, 9.59, 10.65], [3.28, 5.71, 11.7], [11.67, 11.6, 8.11], [5.75, 0.08, 1.51], [9.31, 2.83, 1.39], [3.71, 6.55, 14.38], [14.04, 12.81, 8.86]]}}, "density": {"method": "The volume that VASP's r²SCAN+rVV10 gave after the learned potential's quench.", "known_error": "It was about 4% under the measured density in 32 chalcogenide glasses and films.", "g_per_cm3": 4.94}, "thermal_conductivity": {"method": "Calculated by the harmonic theory of Allen and Feldman, in r²SCAN+rVV10 without spin, by our plane-wave PAW DFT code. That relaxed the cell's atoms again at its volume, to 0.003 eV/Å, and found its force constants by perturbation theory, at 300 eV and Γ. They were interpolated to 4×4×4 wavevectors, with the long-ranged forces of the Born charges. A mode's diffusivity sums its couplings to the others by the heat flux, and we gave that sum's delta function a Gaussian's standard deviation of 0.33 meV, which is four spacings of the lower half of the modes. The modes have Bose–Einstein statistics, and the structure is frozen at every temperature. Anharmonicity, the long free paths of sound waves, any electrons' heat and a film's interfaces are left out.", "known_error": "It usually reads low, and it failed its check on changes. For about 35 chalcogenide glasses and films at room temperature, it gave a median of about 0.75 of the measured value, and 0.6 to 1.15 for eight in ten. Most bulk selenides read about 0.7, as did Ge₂Sb₂Te₅, the best-measured film, while one laboratory's films and two Te-rich glasses mostly read high. It followed the changes among bulk Ge–Ga–Se glasses, but among like tellurides it did worse than assuming none. Other temperatures are unchecked, and many such glasses soften or crystallise below 600 K.", "cautions": ["Some of these results are doubtful; see the notes after them."], "at_300_k_w_per_m_k": 0.143, "along_x_y_and_z_at_300_k_w_per_m_k": [0.14, 0.139, 0.152], "by_temperature_w_per_m_k": {"100 K": 0.133, "150 K": 0.139, "200 K": 0.141, "250 K": 0.143, "300 K": 0.143, "400 K": 0.144, "500 K": 0.145, "600 K": 0.145}, "notes_on_the_results": {"cautions": ["In this cell, some interpolated modes away from Γ are imaginary, and are left out."]}}, "dielectric_response": {"method": "Perturbation theory in r²SCAN+rVV10 by our DFT code, on one shifted k-point, with the ions' part from the harmonic modes at Γ. One soft mode can dominate that part in a cell.", "known_error": "These weren't checked against measurements, and defect levels in a quenched cell's gap can inflate them. In 99 chalcogenide cells the electronic constant was a median 6% above that of a method in VASP, and the static one 9%. In this cell, the program warned that the k-points may be too few for this response.", "electronic_dielectric_constant": 12.0, "static_dielectric_constant": 25.9, "mean_born_charges_e": {"As": 1.89, "Se": -1.27, "Te": 0.33}}, "run_times": ["r²SCAN+rVV10 relaxation, perturbation theory with a field and Allen–Feldman sums in our DFT code (100 atoms): 1,791 s on 16 vCPUs (AMD EPYC)."]}